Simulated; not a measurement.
{"formula": "Rh5Pt4Zn", "space_group": "Pmmm", "property": "electric field gradients and quadrupole couplings", "method": {"name": "r²SCAN", "program": "dft", "known_error": "These runs use's own PAW data, which differ from the ground state's."}, "notes": ["The gradients are for atoms at rest. Vzz is the tensor's principal value of largest size. A coupling is the size of eQVzz/h, for the isotope's tabulated quadrupole moment Q (Stone, IAEA, INDC(NDS)-0833, 2021). A site's number counts its element's sites in the structure's order.", "Spin–orbit coupling is left out, which can move the gradients at and beside Pt. In our tests it moved some heavy elements' by next to nothing, and Bi's in Bi₂Se₃ by over half."], "caution": "Some of these results are doubtful; see the notes after them.", "structure": {"cell": {"a": 2.736, "b": 3.83, "c": 13.667}, "sites": [["Rh", "1a", 0, 0, 0], ["Rh", "2q", 0, 0, 0.2029], ["Rh", "2q", 0, 0, 0.4037], ["Pt", "2t", 0.5, 0.5, 0.101], ["Pt", "2t", 0.5, 0.5, 0.3049], ["Zn", "1h", 0.5, 0.5, 0.5]], "relaxed_in": "r²SCAN", "starting_structure": "a calculated one from the Alexandria database"}, "values": {"sites": {"Rh1": {"Vzz_1e21_V_per_m2": 2.09, "asymmetry": 0.39}, "Rh2": {"Vzz_1e21_V_per_m2": 1.28, "asymmetry": 0.79}, "Rh3": {"Vzz_1e21_V_per_m2": 1.13, "asymmetry": 0.37}, "Pt1": {"Vzz_1e21_V_per_m2": -2.01, "asymmetry": 0.02, "Vzz_axis": "along c (towards a neighbouring Pt)"}, "Pt2": {"Vzz_1e21_V_per_m2": -2.19, "asymmetry": 0.99}, "Zn": {"Vzz_1e21_V_per_m2": 3.4, "asymmetry": 0.21, "isotope": "67Zn", "quadrupole_coupling_size_MHz": 10.0, "highest_NQR_line_MHz": 2.98}}}, "ground_state": {"method": "r²SCAN", "program": "dft", "energy_above_hull_meV_per_atom": 76, "magnetic_order": "none"}, "notes_on_the_results": {"notes": ["By Löwdin's projections in the DFT code, Pt1's d orbitals hold 8.86 electrons, and dxy + dx²−y² − (dxz + dyz)/2 − dz² is −0.03, with z along the axis of Vzz; Pt2's d orbitals hold 8.89 electrons, and dxy + dx²−y² − (dxz + dyz)/2 − dz² is −0.07, with z along the axis of Vzz. These counts move charge from anions to cations, so they compare only between sites with like neighbours, and to about 0.03 electron. A positive imbalance makes Vzz more positive, but uneven p orbitals, which aren't counted, often outweigh it.", "The gradient at Pt1 and Pt2 is what is left of large parts that cancel.", "At Rh1, Rh2, Rh3 and Zn, a coarser mesh of k-points may change the gradient by up to a quarter, or by 0.04 × 10²¹ V/m² where it is small.", "We haven't compared a gradient at Pt1 and Pt2 with measurement, so the known error doesn't cover it.", "Where the asymmetry is near 1, Vzz's sign and axis say little."]}, "run_times": {"this_property": ["r²SCAN single point with electric field gradients (10 atoms, 2,640 k-points): 3.7 min on 4 vCPUs (Intel Xeon).", "r²SCAN single point with electric field gradients on a coarser k-mesh as a check (10 atoms, 1,368 k-points): 60 s on 4 vCPUs (Intel Xeon).", "r²SCAN single point (10 atoms, 630 k-points): 84 s on 4 vCPUs (Intel Xeon).", "Together these used 24 vCPU-minutes."]}}